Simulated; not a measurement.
{"formula": "ZrTi2Ni9", "space_group": "R-3m", "property": "Raman spectrum", "method": {"name": "harmonic modes at Γ, from force constants by perturbation theory in r²SCAN", "program": "The DFT code, with our own scripts for the modes and their symmetries", "known_error": "In our tests on 8 metals, half of 23 measured Raman lines were met within 2.1%, but three were 13 to 15% off."}, "notes": ["The lines' areas aren't calculated.", "The k-points can move a metal's low modes far: in our tests a denser mesh raised one by half in one metal, and made a large imaginary one real in another."], "caution": "Some of these results are doubtful; see the notes after them.", "structure": {"cell": {"a": 5.125, "c": 18.794}, "sites": [["Zr", "3a", 0, 0, 0], ["Ti", "6c", 0, 0, 0.2188], ["Ni", "9e", 0.5, 0, 0], ["Ni", "18h", 0.1587, 0.8413, 0.5545]], "relaxed_in": "r²SCAN", "starting_structure": "a calculated one from the Materials Project"}, "values": {"lines_allowed_by_symmetry": 7, "strongest_line_cm-1": null, "strongest_line_percent_of_area": null, "strongest_line_efficiency_1e-9_per_cm_per_sr": null, "total_efficiency_1e-9_per_cm_per_sr": null, "lines": [{"frequency_cm-1": 149, "symmetry": "Eg", "kinetic_energy_and_motion": "Ni 94%"}, {"frequency_cm-1": 170, "symmetry": "Eg", "kinetic_energy_and_motion": "Ti 61%, Ni 39%"}, {"frequency_cm-1": 200, "symmetry": "A1g", "kinetic_energy_and_motion": "Ti 56%, Ni 44%"}, {"frequency_cm-1": 205, "symmetry": "Eg", "kinetic_energy_and_motion": "Ni 99%"}, {"frequency_cm-1": 263, "symmetry": "Eg", "kinetic_energy_and_motion": "Ni 68%, Ti 32%"}, {"frequency_cm-1": 268, "symmetry": "A1g", "kinetic_energy_and_motion": "Ni 56%, Ti 44%"}, {"frequency_cm-1": 292, "symmetry": "A1g", "kinetic_energy_and_motion": "Ni 100%"}], "optical_modes_by_where_symmetry_allows_them": {"Raman": "3A1g + 4Eg", "infrared": "5A2u + 7Eu", "neither Raman nor infrared": "2A1u + A2g"}}, "ground_state": {"method": "r²SCAN", "program": "dft", "energy_above_hull_meV_per_atom": 21, "magnetic_order": "none"}, "notes_on_the_results": {"notes": ["In r²SCAN the crystal has no gap, so any laser would be in resonance.", "A separate calculation of its harmonic spectrum, by frozen waves, found no imaginary mode at its own wavevectors."]}, "run_times": {"this_property": ["r²SCAN DFPT Γ-point phonons with their ground state (12 atoms, 675 k-points): 43 min on 16 vCPUs (AMD EPYC)."]}}